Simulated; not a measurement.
{"formula": "CuMn2InSe4", "space_group": "I-42m", "property": "band gap", "method": {"name": "HSE06, without phonons or spin–orbit coupling", "program": "dft", "known_error": "In our tests on 44 magnetic insulators of 3d metals, HSE06 missed the measured gap, mostly an edge of absorption, by 0.7 eV on average, and was usually too wide."}, "notes": ["HSE06 with spin–orbit coupling isn't set up here for magnets.", "Spin–orbit coupling, which is left out, may change this gap.", "The remaining notes are on the crystal's structure and ground state.", "r²SCAN+rVV10 can choose the wrong magnetic order, or give one to a crystal that really has none."], "structure": {"cell": {"a": 5.783, "c": 11.627}, "sites": [["Cu", "2a", 0, 0, 0], ["Mn", "4d", 0, 0.5, 0.25], ["In", "2b", 0, 0, 0.5], ["Se", "8i", 0.2359, 0.2359, 0.1246]], "relaxed_in": "r²SCAN+rVV10", "starting_structure": "a calculated one from the Alexandria database"}, "values": {"band_gap_eV": 1.94, "gap_type": "direct", "valence_top_at": "Γ", "conduction_bottom_at": "Γ", "least_direct_gap_eV": 1.94, "band_gap_with_spin_orbit_eV": null}, "ground_state": {"method": "r²SCAN+rVV10", "program": "dft", "energy_above_hull_meV_per_atom": 17, "band_gap_eV": 1.2, "magnetic_order": "antiferromagnetic"}, "run_times": {"this_property": ["HSE06 single point with band energies (8 atoms, 32 k-points, bands at 3 k-points, spin-polarised): 53 s on 16 vCPUs (AMD EPYC)."]}}